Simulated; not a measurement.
{"formula": "LaCuAl", "space_group": "P2_1/c", "property": "Bader charges", "method": {"name": "r²SCAN, with Bader's analysis of the density", "program": "our DFT code", "known_error": "In our tests on over 100 crystals, our DFT code's and VASP's mean charges of an element differed by 0.01 e in the median, and by about 0.3 e at most, in perchlorates, where our DFT code's match a calculation with all the electrons."}, "notes": ["A Bader charge is not an oxidation state: in a salt it's usually smaller, and in an alloy it also counts how the atoms share the space.", "Our own script averages the atoms' charges, and gives any maximum of the density on a bond between two like atoms of a non-metal or metalloid to those atoms.", "Electrons between the atoms, as in an electride, count as an atom's unless the density has a maximum there."], "values": {"mean_charges_e": {"La": 1.27, "Cu": -1.6, "Al": 0.32}, "mean_basin_volumes_Å3": {"La": 24.0, "Cu": 23.8, "Al": 18.2}}, "structure": {"cell": {"a": 6.081, "b": 6.505, "c": 7.88, "beta": 122.04}, "sites": [["La", "4e", 0.2282, 0.1433, 0.4135], ["Cu", "4e", 0.3624, 0.5864, 0.3104], ["Al", "4e", 0.2413, 0.633, 0.5659]], "relaxed_in": "r²SCAN", "starting_structure": "a calculated one from the Alexandria database"}, "ground_state": {"method": "r²SCAN", "program": "our DFT code", "energy_above_hull_meV_per_atom": 17, "magnetic_order": "none"}, "notes_on_the_results": {"notes": ["The remaining notes are on the crystal's structure and ground state.", "Another structure of this formula, one built by analogy with a form of PrCuAl, in space group P-62m, lies 16 meV per atom below the crystal."]}, "run_times": {"this_property": ["Our DFT code, r²SCAN single point with Bader charges (12 atoms, 336 k-points): 21 s on 16 vCPUs (Intel Xeon)."]}}